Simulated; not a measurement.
{"step": "Ir(CH2CHCH2)2* + O* → Ir(CH2CHCH2)* + CH2CH(CH2)O*", "face": "Ir(211)", "about": "Part of a network of reactions for the thermal atomic layer deposition of Ir on itself. The slab was cut from the crystal at rev-vdW-DF2's lattice (a = 3.859 Å), and is 8.5 Å thick, with its lowest 50% of atoms held. It has (111) terraces three atoms wide, between (100) steps. In rev-vdW-DF2's tests of this slab with Cl, CO and an adatom, a finer k-mesh than the energies' moved an energy of adsorption by up to 0.008 eV (0.4%), a wider cell (where the site was the same) by 0.009 eV (0.5%), and more held layers by 0.02 eV (1.2%), where the percentages are of those energies' mean size.", "method": "Plane-wave PAW DFT in our DFT code. rev-vdW-DF2 made the structures and vibrations, from starts that learned potentials proposed, and r²SCAN+rVV10, optB88-vdW and RPBE are single points on those structures. optB88-vdW is close kin to rev-vdW-DF2, so their agreement shows little, and RPBE has no dispersion, so it binds large fragments too weakly. A star marks what is adsorbed. Each fragment is alone in its cell on a clean face, where a film that grows is crowded and rough. Energies are electronic, with no zero-point energy unless they say so. The slab is Ir72, with its lowest 36 atoms held, in a cell of 1.09 nm² by 25 Å, with a dipole correction. Its k-mesh is 2×2 shifted for structures and 3×3 shifted for energies, which are extrapolated from a Gaussian smearing of 0.2 eV. Each energy had a search for lower electronic states. rev-vdW-DF2's also tested for a magnet, and the other methods have spin only where it found one. Wavenumbers are with the slab held still, so by the reduced mass the stretch of a bond to one of its atoms is too low, by up to about half where that atom is much the lighter. Reactants and products are each at their lowest found, and apart, from runs that aren't among those timed here. Atoms count as bonded within 1.22 times the sum of their covalent radii plus 0.1 Å, and hollows of different stacking aren't told apart.", "search": "The learned potential PET-MAD began 64 scans, and refined the lowest. Another learned potential climbed from 32 copies of the lowest tops. DFT tried 1 of the lowest paths, and a lower one may exist. Moves between sites and conformers are taken to be faster than the step. One calculator jumped between all these structures, which is the likely cause of any warning on its trajectory's energy.", "known_errors": ["Against 15 barriers of small molecules on Ru, Rh, Ir and NiAl, derived from measurements (three are those of functionals that match molecular beams, one of them RPBE), the mean absolute error was 0.41 eV (46% of the mean size) in rev-vdW-DF2, 0.50 (55%) in r²SCAN+rVV10, 0.35 (39%) in optB88-vdW and 0.16 (18%) in RPBE. On average rev-vdW-DF2 put the 7 from the gas 0.56 eV (77%) too low, the 5 splittings on the surface 0.29 eV (31%) too low and the 3 recombinations 0.28 eV (22%) too high. In rev-vdW-DF2, 29 differences between them of over 0.2 eV (0.87 on average) were 58% off, and 86% had the right sign. So rev-vdW-DF2 missed our pass mark (0.2 eV and 25%, with differences under 50% off and 85% right in sign). RPBE met it. Trends between faces are barely tested. No measured case had a halogen, a precursor or a large ligand, or was on Mo or a silicide.", "In all 26 whole reactions that were checked against tabulated enthalpies (of metal halides, carbonyls and RuO₄), all four methods put the way from the gaseous precursor to the film too far uphill, by a mean 1.6 to 1.9 eV a molecule (47% to 57% of the mean size). Their spread doesn't show this error, and how it's shared among the steps is unknown.", "A random 162 steps were searched again on PET-MAD alone, about three times as hard and from another seed. In rev-vdW-DF2 its top was over 0.1 eV lower (about 14% of a typical barrier) in 24, and that much higher in 11. Only 10 of the lower ones were converged saddles that lead to the products, and those were at most 0.5 eV lower.", "As a test of the program alone, VASP made r²SCAN+rVV10 single points on the same structures for 1099 steps of smaller fragments without spin. Its barriers differed from our DFT code's by a mean 0.004 eV (0.6% of their mean size), and by at most 0.03."], "outcome": "On the lowest proposed path DFT couldn't converge this step's saddle, so the barrier is only an estimate, which may be too high or too low. The top is no stationary point: DFT relaxed it with its reacting coordinates held where PET-MAD's path was highest, and with springs on any other bond within the adsorbate that was about to part. ", "reaction_energy_eV": {"rev-vdW-DF2": 0.76, "r²SCAN+rVV10": 0.84, "optB88-vdW": 0.74, "RPBE": 0.6, "range": "0.24 eV, 33% of their mean size (0.10 eV without RPBE)", "signs": "agree"}, "in_rev-vdW-DF2": {"apart": {"Ir(CH2CHCH2)2*": "Ir to 5 Ir; C to 1 Ir (×3)", "O*": "O to 2 Ir", "Ir(CH2CHCH2)*": "Ir to 5 Ir; C to 1 Ir", "CH2CH(CH2)O*": "C to 1 Ir (×2); O to 1 Ir"}, "at_the_top": {"bonds_to_the_slab_Å": {"Ir1–Ir(s)": [2.54, 2.57, 2.64, 2.66, 2.73], "C2–Ir(s)": [2.15], "C10–Ir(s)": [2.14], "O18–Ir(s)": [1.92, 2.04]}, "own_bonds_Å": {"C2–C5": 1.5, "C5–C7": 1.38, "Ir1–C13": 2.17, "C10–C13": 1.48, "Ir1–C15": 2.12, "C13–C15": 1.43, "C5–O18": 1.77}, "bader_charge_e": -0.69, "bader_charges_e": {"Ir1": 0.12, "C2": -0.12, "C5": 0.15, "C7": -0.08, "C10": -0.11, "C13": -0.09, "C15": -0.13, "O18": -0.77}, "work_function_eV": {"clean": 5.53, "with_it": 4.71}, "d_band_centre_of_the_bonded_atoms_when_clean_eV": -2.05, "largest_move_of_a_slab_atom_Å": 0.24, "wavenumbers_cm-1": "276i 51i 66 75 90 113 125 136 144 175 188 286 375 377 413 413 427 456 484 519 603 669 691 716 768 857 899 902 914 962 971 1013 1025 1095 1137 1151 1188 1235 1344 1357 1392 1393 1434 1468 2929 2947 3001 3002 3008 3008 3020 3028 3083 3121"}}, "run_times": ["a search for a fragment's poses with the learned potential PET-MAD (89 atoms): 967 s on 16 vCPUs (AMD EPYC).", "a search for a step's saddles with the learned potential PET-MAD (90 atoms): 8,077 s on 16 vCPUs (Intel Xeon).", "rev-vdW-DF2 search for a saddle and its ends in our DFT code, with the learned potential PET-MAD choosing the steps (90 atoms): 9,069 s on 16 vCPUs (Intel Xeon).", "rev-vdW-DF2 relaxation of a slab in our DFT code (72 atoms): 37 s on 16 vCPUs (AMD EPYC).", "rev-vdW-DF2 single point on a slab in our DFT code, with a search for lower electronic states, 3 runs (72 to 90 atoms): 23 to 599 s each on 16 vCPUs (AMD EPYC, Intel Xeon).", "r²SCAN+rVV10 single point on a slab in our DFT code, with a search for lower electronic states, 2 runs (72 to 90 atoms): 120 to 215 s each on 16 vCPUs (AMD EPYC).", "optB88-vdW single point on a slab in our DFT code, with a search for lower electronic states, 2 runs (72 to 90 atoms): 48 to 95 s each on 16 vCPUs (AMD EPYC, Intel Xeon).", "RPBE single point on a slab in our DFT code, with a search for lower electronic states, 2 runs (72 to 90 atoms): 37 to 62 s each on 16 vCPUs (AMD EPYC).", "searches for saddles and their ends with a learned potential, and not DFT (90 atoms): 23 s on one shared H100.", "rev-vdW-DF2 force constants of an adsorbate by finite differences in our DFT code, 3 runs (90 atoms): 719 to 934 s each on 16 vCPUs (AMD EPYC, Intel Xeon)."]}